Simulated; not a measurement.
{"formula": "In4SnSe4", "space_group": "Pa-3", "property": "band gap", "method": {"name": "HSE06, without phonons or spin–orbit coupling, but for the values that name the coupling", "program": "dft", "known_error": "In our tests on 150 semiconductors to which it gave 1 to 4 eV, HSE06 missed the measured gap by 0.3 eV on average, and was up to about 1 eV too narrow in ionic ones."}, "notes": ["The change that spin–orbit coupling makes to the gap is from HSE06 made self-consistent with it.", "HSE06's band edges weren't searched for again with the coupling, so its gap with that may really be narrower.", "In our tests on 16 gaps under 4 eV, HSE06 with the coupling was 0.2 eV narrower than measured on average, and it can be 1 eV narrower in an ionic crystal."], "caution": "The crystal's structure or ground state is in some doubt; see the notes after the results.", "values": {"band_gap_eV": 1.72, "gap_type": "direct", "valence_top_at": "Γ", "conduction_bottom_at": "Γ", "least_direct_gap_eV": 1.72, "band_gap_with_spin_orbit_eV": 1.57, "least_direct_gap_with_spin_orbit_eV": 1.57}, "measured": ["Measured: band gap 1.6 eV (powder, diffuse reflectance UV-visible spectroscopy)."], "structure": {"cell": {"a": 12.774}, "sites": [["In", "8c", 0.225, 0.225, 0.225], ["In", "24d", 0.0326, 0.5685, 0.7258], ["Sn", "8c", 0.0981, 0.0981, 0.0981], ["Se", "8c", 0.4254, 0.4254, 0.4254], ["Se", "24d", 0.072, 0.7352, 0.1733]], "relaxed_in": "r²SCAN+rVV10", "starting_structure": "a calculated one from the Materials Project"}, "ground_state": {"method": "r²SCAN+rVV10", "program": "dft", "energy_above_hull_meV_per_atom": 0, "band_gap_eV": 1.37, "band_gap_with_spin_orbit_eV": 1.25, "magnetic_order": "none"}, "notes_on_the_results": {"notes": ["The remaining notes are on the crystal's structure and ground state.", "The ground state's band edges weren't searched for again with spin–orbit coupling, so its gap with that may be too wide."]}, "run_times": {"this_property": ["HSE06 single point (72 atoms, 4 k-points): 53 s on 32 vCPUs (AMD EPYC).", "HSE06+SOC single point (72 atoms, 4 k-points): 9.9 min on 32 vCPUs (Intel Xeon).", "Together these used 5.8 vCPU-hours."]}}